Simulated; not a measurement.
{"formula": "AgTaO2F2", "space_group": "P2_1/m", "property": "phonon spectrum", "method": {"name": "harmonic phonons by finite displacements in r²SCAN", "program": "The DFT code for the forces and phonopy 4.13 for the interpolation, with our own scripts for the force constants and sums", "known_error": "In our tests of r²SCAN on insulators without moments, the highest optical frequency at Γ, without any longitudinal shift, was typically 1.3% from the measured one (91 crystals) and the entropy at 298 K 1.2% (62), with nine in ten within about 6 and 4%, but one soft polar mode was 30% too low."}, "notes": ["The force constants are from frozen waves at 8 distinct wavevectors, on a superlattice that is at least 7 Å across.", "The LO–TO splitting is from Born charges and ε∞ found by perturbation theory with r²SCAN.", "The optical frequencies at Γ are without the shift of the longitudinal modes.", "The sums over the modes are given whether or not the crystal survives to each temperature, and leave out anharmonicity and thermal expansion.", "An instability between the calculated wavevectors could be missed, as could a weak one to a uniform strain.", "The Debye temperature is that of a Debye spectrum with the same mean frequency, and can lie far from the usual one, which rests on the sound waves.", "The dispersion's lines are in the reciprocal axes of the conventional cell, and run from Γ up to the wave that doubles the primitive cell. A point with * is interpolated, which is least sure for the lowest branches, and can make a real mode imaginary. At ζ = 0 the longitudinal modes have their shift for that direction. On a superlattice under 10 Å across, a low mode with * can be off by half or more, as one was in our test of HfVGe. Here the interpolation may well make the lowest modes too soft.", "Wavevectors q are in the reciprocal axes of the conventional cell.", "The values leave out spin–orbit coupling.", "The remaining notes are on the crystal's structure and ground state.", "r²SCAN puts Cu's and Ag's filled d levels too high, so such a compound's gap is typically 0.8 to 1.5 eV too narrow, and can close."], "caution": "Some of these results are doubtful; see the notes after them.", "structure": {"cell": {"a": 6.184, "b": 3.795, "c": 7.375, "beta": 86.86}, "sites": [["Ag", "2e", 0.1228, 0.25, 0.3874], ["Ta", "2e", 0.3448, 0.25, 0.8616], ["O", "2e", 0.1549, 0.25, 0.6881], ["O", "2e", 0.5944, 0.25, 0.0902], ["F", "2e", 0.1421, 0.25, 1.0703], ["F", "2e", 0.6052, 0.25, 0.6981]], "relaxed_in": "r²SCAN", "starting_structure": "a calculated one from the Open Quantum Materials Database"}, "values": {"has_imaginary_modes": false, "highest_frequency_cm-1": 926, "optical_frequencies_at_gamma_cm-1": [35, 41, 61, 72, 92, 96, 100, 113, 122, 133, 163, 179, 188, 188, 198, 214, 217, 221, 233, 266, 289, 326, 358, 372, 456, 503, 522, 555, 566, 584, 667, 834, 900], "highest_longitudinal_frequency_at_gamma_cm-1": 917, "frequencies_at_zone_boundary_cm-1": {"q = (1/2, 0, 1/2)": [19, 39, 43, 46, 57, 66, 72, 79, 96, 116, 123, 131, 143, 155, 160, 167, 200, 201, 201, 213, 227, 236, 276, 306, 315, 362, 402, 456, 496, 538, 555, 565, 616, 667, 834, 926], "q = (0, 0, 1/2)": [22, 26, 29, 47, 67, 74, 78, 85, 93, 117, 122, 123, 133, 149, 162, 169, 197, 204, 206, 215, 222, 226, 273, 305, 330, 362, 397, 456, 507, 520, 555, 566, 628, 667, 888, 900], "q = (1/2, 0, 0)": [30, 34, 40, 49, 61, 70, 71, 72, 92, 103, 111, 125, 152, 152, 185, 186, 189, 204, 209, 211, 229, 235, 270, 303, 319, 353, 402, 455, 497, 555, 564, 585, 586, 667, 884, 894], "q = (1/2, 1/2, 1/2)": [40, 40, 68, 68, 86, 86, 97, 97, 116, 116, 136, 136, 151, 151, 164, 164, 186, 186, 227, 227, 297, 297, 313, 313, 369, 369, 376, 376, 497, 497, 546, 546, 768, 768, 895, 895], "q = (0, 1/2, 0)": [41, 41, 66, 66, 77, 77, 92, 92, 106, 106, 141, 141, 157, 157, 186, 186, 195, 195, 217, 217, 292, 292, 306, 306, 369, 369, 380, 380, 495, 495, 545, 545, 770, 770, 895, 895], "q = (1/2, 1/2, 0)": [41, 41, 52, 52, 78, 78, 97, 97, 106, 106, 144, 144, 150, 150, 181, 181, 193, 193, 225, 225, 291, 291, 309, 309, 370, 370, 378, 378, 497, 497, 545, 545, 769, 769, 895, 895], "q = (0, 1/2, 1/2)": [42, 42, 66, 66, 89, 89, 100, 100, 116, 116, 132, 132, 143, 143, 171, 171, 192, 192, 215, 215, 295, 295, 309, 309, 372, 372, 379, 379, 496, 496, 546, 546, 768, 768, 895, 895]}, "dispersion_cm-1": {"(ζ, 0, 0)": {"ζ = 0": [0, 0, 0, 35, 41, 72, 83, 92, 100, 102, 113, 122, 133, 163, 180, 188, 188, 201, 214, 217, 221, 233, 266, 298, 326, 358, 403, 456, 503, 555, 566, 584, 586, 667, 879, 900], "ζ = 1/4*": [18, 24, 33, 35, 46, 72, 78, 83, 97, 106, 111, 123, 139, 161, 182, 187, 189, 202, 209, 216, 226, 235, 268, 300, 323, 356, 402, 456, 500, 555, 564, 584, 587, 667, 881, 897], "ζ = 1/2": [30, 34, 40, 49, 61, 70, 71, 72, 92, 103, 111, 125, 152, 152, 185, 186, 189, 204, 209, 211, 229, 235, 270, 303, 319, 353, 402, 455, 497, 555, 564, 585, 586, 667, 884, 894]}, "(0, ζ, 0)": {"ζ = 0": [0, 0, 0, 38, 41, 61, 72, 92, 96, 100, 113, 122, 160, 163, 179, 188, 198, 205, 214, 221, 233, 258, 266, 289, 326, 358, 372, 456, 503, 522, 566, 584, 667, 767, 834, 900], "ζ = 1/4*": [32, 37, 41, 57, 57, 78, 85, 99, 100, 125, 142, 149, 157, 176, 178, 180, 188, 192, 203, 229, 252, 280, 286, 290, 349, 357, 375, 421, 498, 509, 554, 557, 730, 777, 850, 907], "ζ = 1/2": [41, 41, 66, 66, 77, 77, 92, 92, 106, 106, 141, 141, 157, 157, 186, 186, 195, 195, 217, 217, 292, 292, 306, 306, 369, 369, 380, 380, 495, 495, 545, 545, 770, 770, 895, 895]}, "(0, 0, ζ)": {"ζ = 0": [0, 0, 0, 35, 41, 61, 72, 92, 99, 100, 113, 122, 133, 163, 179, 188, 188, 208, 214, 217, 221, 233, 266, 301, 326, 362, 395, 456, 503, 531, 555, 566, 625, 667, 889, 900], "ζ = 1/4*": [14, 17, 33, 47, 50, 61, 75, 92, 97, 101, 116, 123, 133, 162, 173, 176, 191, 206, 211, 215, 225, 227, 270, 303, 328, 362, 396, 456, 505, 526, 555, 566, 626, 667, 889, 900], "ζ = 1/2": [22, 26, 29, 47, 67, 74, 78, 85, 93, 117, 122, 123, 133, 149, 162, 169, 197, 204, 206, 215, 222, 226, 273, 305, 330, 362, 397, 456, 507, 520, 555, 566, 628, 667, 888, 900]}}, "density_of_states": {"bin_width_cm-1": 50, "percent_of_modes": [7, 15, 12, 16, 9, 5, 5, 7, 2, 3, 5, 4, 1, 1, 2, 2, 0, 3, 2]}, "mean_frequency_cm-1": 290, "mean_frequency_by_element_cm-1": {"Ag": 83, "Ta": 183, "O": 441, "F": 296}, "debye_temperature_of_the_mean_frequency_K": 556, "widest_gap_cm-1": 57, "branch_groups": [{"branches": 28, "range_cm-1": [0, 458], "kinetic_energy_percent": {"F": 30, "O": 29, "Ag": 21, "Ta": 20}}, {"branches": 6, "range_cm-1": [492, 777], "kinetic_energy_percent": {"F": 59, "O": 34}}, {"branches": 2, "range_cm-1": [834, 926], "kinetic_energy_percent": {"O": 93}}], "zero_point_energy_meV_per_atom": 53.9, "vibrational_free_energy_meV_per_atom": {"50 K": 53, "100 K": 49, "200 K": 33, "298 K": 8, "600 K": -106, "1000 K": -314}, "vibrational_entropy_J_per_K_mol_atoms": {"50 K": 4.1, "100 K": 10.2, "200 K": 20.4, "298 K": 28.1, "600 K": 43.6, "1000 K": 55.8}, "isochoric_heat_capacity_J_per_K_mol_atoms": {"50 K": 6.2, "100 K": 11.8, "200 K": 17.6, "298 K": 20.4, "600 K": 23.5, "1000 K": 24.4}, "isochoric_specific_heat_at_298_K_J_per_g_K": 0.342, "mean_on_site_force_constant_N_per_m": {"Ag": 61, "Ta": 646, "O": 249, "F": 133}, "rms_displacement_along_one_axis_at_298_K_Å": null, "rms_displacement_along_one_axis_at_0_K_Å": null, "rms_displacement_by_axis_at_298_K_Å": null}, "ground_state": {"method": "r²SCAN", "program": "dft", "energy_above_hull_meV_per_atom": 19, "magnetic_order": "none"}, "notes_on_the_results": {"notes": ["No mode is imaginary at the wavevectors that were calculated. Between them the interpolation dips to 13i cm⁻¹ in a few modes, which is probably its own error. Calculated directly at q = (0, 1/8, 0), where it gave 11i, the lowest mode is 17 cm⁻¹.", "The zone's boundary is listed only where a wave doubles the cell. The softest mode there has 60% of its kinetic energy on Ag and 30% on Ta, and moves the atoms mostly along b. Ag moves furthest.", "The displacements are unsettled and may be far off, and the sums at 50 to 200 K are less sure than the rest, since they rest on the longest waves, which the interpolation makes too soft.", "The remaining notes are on the crystal's structure and ground state.", "The crystal's relaxation moved far from the starting structure."]}, "run_times": {"this_property": ["r²SCAN single point, 26 runs (12 atoms): from 14 s to 25 s (both of those: 96 k-points) on 4 vCPUs, summing to 8.6 min.", "r²SCAN single point, 82 runs: from 8 s (24 atoms, 48 k-points) to 74 s (96 atoms, 15 k-points) on 16 vCPUs, summing to 26 min.", "r²SCAN DFPT permittivity and Born charges with their ground state (12 atoms, 60 k-points, further k-points of its own for the field's response): 17 s on 16 vCPUs (AMD EPYC).", "phonopy, phonon spectrum and thermal properties from given force constants (12 atoms): 4 s on 4 vCPUs (AMD EPYC).", "phonopy, phonon density of states from given force constants (12 atoms): 2 s on 4 vCPUs (AMD EPYC).", "phonopy, phonon dispersion from given force constants (12 atoms): 1 s on 4 vCPUs (AMD EPYC).", "Together these used 7.5 vCPU-hours."]}}